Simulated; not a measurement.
{"formula": "K2CoSiO4", "space_group": "Pca2_1", "property": "altermagnetism and spin splitting", "method": {"name": "r²SCAN+U (U = 2.3 eV on Co)", "program": "dft", "known_error": "Its classing of a given order agreed with a second analysis for all 137 antiferromagnets in our tests, and r²SCAN overstated the largest splitting by 40% in the one metal that we set against photoemission (Yang et al., arXiv:2405.12575)."}, "notes": ["These values belong to the calculated collinear order, which may well not be the real one, and another order would have others.", "The remaining notes are on the crystal's structure and ground state.", "In our tests on oxides, the gap in r²SCAN with a U missed measured ones by 0.5 eV on average, and was about as often too wide as too narrow.", "r²SCAN+U can choose the wrong magnetic order, or give one to a crystal that really has none."], "caution": "Some of these results are doubtful; see the notes after them.", "values": {"is_altermagnet": true, "largest_spin_moment_within_a_sphere_μB": 2.49, "wave_type": "d", "mean_splitting_in_the_top_1_eV_of_filled_states_eV": 0.001, "mean_splitting_in_the_bottom_1_eV_of_empty_states_eV": 0.001, "largest_splitting_in_those_filled_states_eV": 0.02, "is_clearly_below_other_sorts_of_order": false, "best_other_order_less_best_altermagnet_meV_per_magnetic_atom": null}, "structure": {"cell": {"a": 10.876, "b": 5.418, "c": 15.719}, "sites": [["K", "4a", 0.0151, 0.0061, 0], ["K", "4a", 0.0161, 0.504, 0.3761], ["K", "4a", 0.2341, 0.0612, 0.6242], ["K", "4a", 0.2387, 0.5565, 0.756], ["Co", "4a", 0.0096, 0.0078, 0.2494], ["Co", "4a", 0.2408, 0.5425, 0.5023], ["Si", "4a", 0.0076, 0.5094, 0.1271], ["Si", "4a", 0.2345, 0.0372, 0.8732], ["O", "4a", 0.0118, 0.784, 0.6482], ["O", "4a", 0.0269, 0.3325, 0.7129], ["O", "4a", 0.0818, 0.4175, 0.5471], ["O", "4a", 0.1044, 0.9116, 0.8428], ["O", "4a", 0.1504, 0.5728, 0.1011], ["O", "4a", 0.1773, 0.0723, 0.2899], ["O", "4a", 0.2025, 0.8552, 0.4441], ["O", "4a", 0.2045, 0.3066, 0.9152]], "relaxed_in": "r²SCAN+U (U = 2.3 eV on Co)", "starting_structure": "a calculated one from the Materials Project"}, "ground_state": {"method": "r²SCAN+U", "program": "dft", "energy_above_hull_meV_per_atom": 0, "magnetic_order": "antiferromagnetic", "kind_of_order_is_decided_in_this_method": false}, "notes_on_the_results": {"notes": ["In the calculated order, spins are opposed in half of the Co1–Co2 pairs at 5.33 Å and in none at 5.37 Å. An element's sites are numbered as they come in the structure. The real crystal's pattern can be another.", "It is an altermagnet, of d-wave type. No translation or inversion takes one spin's atoms to the other's, but a twofold screw rotation does. So the two spins' bands are split, with a sign that changes across two surfaces through Γ. Of the orders that were searched, the best that isn't an altermagnet came out no higher than it. That compares the best order of each sort on the structure and k-points of the search's rougher runs, and so leaves out what each gains by relaxing. An order that alternates from cell to cell is no altermagnet. For each of the 7 distinct ways to double the cell, the one that is most like this order was also run, with no atom moved from this order's own relaxed structure. The lowest of those, which alternates across the (111) planes, lies within 0.5 meV per Co of it, which is too close to rank.", "The splittings leave out spin–orbit coupling, and are between each band and the same band of the other spin at its k-point. A mean splitting is over a mesh of 251 k-points that is skewed to keep off the planes where symmetry allows no splitting. The largest splitting found in the top 1 eV of the filled states is 0.020 eV, between −0.98 and −0.96 eV from the valence top, at a point near k = (0.17, 0.5, 0.25). Bands are paired in order of energy, which understates a splitting where they cross. Here k is in the reciprocal axes of the conventional cell.", "The remaining notes are on the crystal's structure and ground state.", "The magnetic order is undecided, since the lowest states are too close to rank with confidence."]}, "run_times": {"this_property": ["r²SCAN+U single point with band energies (64 atoms, 48 k-points, bands at 125 k-points, spin-polarised): 7.0 min on 16 vCPUs (AMD EPYC).", "r²SCAN+U single point, 8 runs (spin-polarised): from 76 s (64 atoms, 48 k-points) to 4.1 min (128 atoms, 24 k-points) on 16 vCPUs (AMD EPYC), summing to 24 min.", "Together these used 8.2 vCPU-hours."]}}